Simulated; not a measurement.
{"formula": "Ba2Ir3O9", "space_group": "I23", "property": "surface energy and work function", "of": {"face": "(1 1 1)", "terminations": ["3 O, with Ir3O6 at 0.64 Å beneath it as cut", "BaO3, with 3 O at 0.31 Å beneath it as cut"]}, "method": {"name": "r²SCAN on a slab", "program": "dft", "known_error": "In our r²SCAN tests on four faces of Fe and Ni, work functions were 0.25 to 1.0 eV too low, and Fe's mean surface energy matched measurement; other magnets' are untested."}, "notes": ["The slab was started in the crystal's magnetic order, and no other was tried at the face.", "The surface stress is rough: in our test on one face of a metal, it went from 0.8 to 1.9 N/m with the mesh and the thickness.", "The moments are sizes, for each element's outermost atoms, however deep those lie. Each is within a sphere whose radius is about 0.4 of its atom's shortest bond, so a change in that bond at the face changes the value by that alone.", "The cut breaks 11.6 Ba–O (2.61 to 3.00 Å) and 7.8 Ir–O (1.95 to 1.99 Å) bonds per nm², for the two new faces together.", "The slab's two sides differ, so its energy and stress are their means, and any pair of numbers is in the order of the terminations.", "The slab is bare and stoichiometric. A learned potential (PET-OMat) chose its cut and starting positions, from which r²SCAN relaxed it, with its middle held. A reconstruction may have been missed, and no other thickness was tried.", "The values leave out spin–orbit coupling.", "The remaining notes are on the crystal's structure and ground state.", "Without a U, r²SCAN can turn an insulating oxide or halide with moments into a metal.", "The magnetic orders were compared without spin–orbit coupling, which is strong on Ir, and can change which is lowest.", "r²SCAN can give a metal moments that are too large, or that the real one lacks, and can choose the wrong order."], "caution": "Some of these results are doubtful; see the notes after them.", "structure": {"cell": {"a": 9.452}, "sites": [["Ba", "8c", 0.1893, 0.1893, 0.1893], ["Ir", "12e", 0.3433, 0.5, 0], ["O", "12d", 0.3597, 0, 0], ["O", "24f", 0.0155, 0.3425, 0.7054]], "relaxed_in": "r²SCAN", "starting_structure": "a calculated one from the Materials Project", "slab": {"atoms": 112, "thickness_A": 10.9, "surface_cell": {"a": 13.37, "b": 13.37, "gamma": 60.0}}}, "values": {"mean_surface_energy_J_per_m2": 1.1, "work_function_eV": [4.85, 4.24], "mean_tensile_surface_stress_averaged_over_directions_N_per_m": 0.1, "outer_atoms_move_out_from_slab_middle_A": [{"O": -0.17}, {"Ba": 0.23, "O": -0.02}], "moment_within_spheres_of_topmost_atoms_μB": [{"Ir": 0.58}, {"Ir": 0.73}], "their_moment_within_spheres_in_the_crystal_μB": [{"Ir": 0.33}, {"Ir": 0.33}]}, "ground_state": {"method": "r²SCAN", "program": "dft", "energy_above_hull_meV_per_atom": 0, "magnetic_order": "antiferromagnetic"}, "notes_on_the_results": {"notes": ["Relaxing moves O atoms by up to 2.6 Å, so the values are of a face that has rearranged, and may no longer end as it was cut.", "Another cut of this face gives 1.21 J/m², as the mean of its two sides.", "The remaining notes are on the crystal's structure and ground state.", "Spin–orbit coupling takes the ground state's largest spin moment from 0.33 to 0.16 μB."]}, "run_times": {"this_property": ["The learned potential PET-OMat, first guess at the structure, which DFT may not use (56 atoms): 8 s on 4 vCPUs (Intel Xeon).", "The learned potential PET-OMat, screening and relaxations of candidate slabs, 6 runs: from 8 s (at most 96 atoms) to 5.6 min (at most 156 atoms, 3 faces) on 16 vCPUs, summing to 12 min.", "r²SCAN relaxation in a fixed cell, 3 runs (112 atoms, spin-polarised, cell with vacuum): from 94 min (12 k-points, 8 steps) to 2.0 h (12 k-points, 16 steps) on 32 vCPUs (AMD EPYC), summing to 5.2 h.", "r²SCAN relaxation in a fixed cell, 2 runs (112 atoms, 9 k-points, spin-polarised, cell with vacuum): 57 min (7 steps) and 95 min (11 steps) on 16 vCPUs (AMD EPYC).", "r²SCAN single point, 6 runs (spin-polarised): from 11 min (112 atoms, 25 k-points, cell with vacuum) to 2.0 h (112 atoms, 30 k-points, cell with vacuum) on 32 vCPUs, summing to 7.6 h.", "r²SCAN single point, 2 runs (56 atoms, spin-polarised): 12 min (252 k-points) and 18 min (300 k-points) on 16 vCPUs (AMD EPYC).", "r²SCAN relaxation in a fixed cell, with its SCF unconverged, 2 runs (112 atoms, 12 k-points, spin-polarised, cell with vacuum): 52 to 98 min each on 32 vCPUs.", "r²SCAN relaxation in a fixed cell, out of memory (112 atoms, 12 k-points, spin-polarised, cell with vacuum): 4 s on 32 vCPUs (AMD EPYC).", "r²SCAN single point, with its SCF unconverged (112 atoms, 25 k-points, spin-polarised, cell with vacuum): 38 min on 32 vCPUs (AMD EPYC).", "Together these used 562 vCPU-hours.", "These runs were for 6 cuts of its faces together."]}}